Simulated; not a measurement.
{"formula": "Ti5PtSb3", "space_group": "P6_3/mcm", "property": "Mössbauer parameters", "of": {"nucleus": "121Sb"}, "method": {"name": "r²SCAN", "program": "dft", "known_error": "In our tests its isomer shifts missed 16 measured ones by 0.5 mm/s on average, and its quadrupole couplings missed 83 measured ones of various elements, three of them Sb's, by 10% in the median."}, "notes": ["The parameters are for atoms at rest. Velocities are for the γ ray of 37.13 keV. The coupling is eQVzz, for the ground level's tabulated quadrupole moment Q of −543 mb (Stone, IAEA, INDC(NDS)-0833, 2021).", "The isomer shift is against InSb, from the density at the nucleus by a straight line that is fitted to the measured shifts of 16 sites. In our tests that line put InSb itself at +0.47 mm/s, and not at zero. How well it ranks similar crystals hasn't been tested.", "Spin–orbit coupling is left out, which can move the gradients at and beside Pt and Sb. In our tests it moved some heavy elements' by next to nothing, and Bi's in Bi₂Se₃ by over half."], "structure": {"cell": {"a": 8.271, "c": 5.497}, "sites": [["Ti", "4d", "1/3", "2/3", 0], ["Ti", "6g", 0.2725, 0, 0.25], ["Pt", "2b", 0, 0, 0], ["Sb", "6g", 0.6145, 0, 0.25]], "relaxed_in": "r²SCAN", "starting_structure": "a guess, made by putting other elements into a known structure and scaling its cell"}, "values": {"sites": {"Sb": {"isomer_shift_mm_per_s": 1.74, "quadrupole_coupling_mm_per_s": -1.98, "Vzz_1e21_V_per_m2": 4.52, "asymmetry": 0.32, "Vzz_axis": "along c"}}}, "ground_state": {"method": "r²SCAN", "program": "dft", "energy_above_hull_meV_per_atom": 12, "magnetic_order": "none"}, "notes_on_the_results": {"notes": ["By Löwdin's projections, Sb's valence shell holds 1.55 s and 3.82 p electrons, of which the p orbital along the axis of Vzz holds 1.24 electrons, and the two across it 1.29 each on average. These counts move charge from anions to cations, so they compare only between sites with like neighbours, and to about 0.03 electron. In our tests an imbalance of under 0.2 electron followed the gradient poorly. In a few test crystals an s electron was worth about −19 mm/s of shift, and a p electron +1."]}, "run_times": {"this_property": ["r²SCAN single point with electric field gradients (18 atoms, 768 k-points): 12 s on 16 vCPUs (AMD EPYC).", "r²SCAN single point with electric field gradients (18 atoms, 324 k-points): 20 s on 4 vCPUs (AMD EPYC).", "r²SCAN single point (18 atoms, 324 k-points): 38 s on 4 vCPUs (AMD EPYC).", "Together these used 7.1 vCPU-minutes."]}}